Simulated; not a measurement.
{"formula": "Ca3Ni", "space_group": "Cmcm", "property": "electric field gradients and quadrupole couplings", "method": {"name": "r²SCAN+rVV10", "program": "our DFT code", "known_error": "In our tests on 74 crystals, 83 quadrupole couplings of various elements lay typically 10% from the measured ones, and within 25% four times in five, though small ones can be far off."}, "notes": ["The gradients are for atoms at rest. Vzz is the tensor's principal value of largest size. A coupling is the size of eQVzz/h, for the isotope's tabulated quadrupole moment Q (Stone, IAEA, INDC(NDS)-0833, 2021). A site's number counts its element's sites in the structure's order.", "The gradient at Ni is less sure than the known error says. In our repeats of gradients over 0.3 × 10²¹ V/m² that passed our other checks, our DFT code's and VASP's sizes differed by over a quarter at 17 of 48 sites of Ni and 12 of 44 of Ir, against 4% of all others."], "caution": "Some of these results are doubtful; see the notes after them.", "structure": {"cell": {"a": 3.948, "b": 12.798, "c": 9.519}, "sites": [["Ca", "4c", 0, 0.0849, 0.25], ["Ca", "8f", 0, 0.3518, 0.0695], ["Ni", "4c", 0, 0.7453, 0.25]], "relaxed_in": "r²SCAN+rVV10", "starting_structure": "a calculated one from the Alexandria database"}, "values": {"sites": {"Ca1": {"Vzz_1e21_V_per_m2": 2.06, "asymmetry": 0.05, "Vzz_axis": "along c", "isotope": "43Ca", "quadrupole_coupling_size_MHz": 2.03, "highest_NQR_line_MHz": 0.435}, "Ca2": {"Vzz_1e21_V_per_m2": 0.99, "asymmetry": 0.14, "Vzz_axis": "at 85° to its shortest bond (to Ni)", "isotope": "43Ca", "quadrupole_coupling_size_MHz": 0.972, "highest_NQR_line_MHz": 0.208}, "Ni": {"Vzz_1e21_V_per_m2": -1.55, "asymmetry": 0.83, "isotope": "61Ni", "quadrupole_coupling_size_MHz": 6.08, "highest_NQR_line_MHz": 3.37}}}, "ground_state": {"method": "r²SCAN+rVV10", "program": "our DFT code", "energy_above_hull_meV_per_atom": 54, "magnetic_order": "none"}, "notes_on_the_results": {"notes": ["At Ni, a coarser mesh of k-points may change the gradient by up to a quarter, or by 0.04 × 10²¹ V/m² where it is small.", "Where the asymmetry is near 1, Vzz's sign and axis say little.", "The remaining notes are on the crystal's structure and ground state.", "Another structure of this formula, one built by analogy with a form of NiBi₃, in space group Pnma, lies 46 meV per atom below the crystal."]}, "run_times": {"this_property": ["Our DFT code, r²SCAN+rVV10 single point with electric field gradients, 2 runs (8 atoms): 20 s (864 k-points) and 28 s (1,800 k-points) on 16 vCPUs (AMD EPYC)."]}}